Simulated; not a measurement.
{"formula": "Ca2Ta2O7", "space_group": "C2", "property": "relaxed structure and ground state", "method": {"name": "LDA", "program": "dft", "in_general": "The crystal is relaxed with density functional theory in a plane-wave PAW code, using LDA, the local density approximation, with spin. DFT starts from a learned potential's guess (PET-MAD or PET-OMat) where that lies near the starting structure, and from the starting structure too where the guess goes far. A few collinear magnetic orders are tried wherever a moment survives, and the relaxation keeps the starting symmetry unless such an order lowers it. All this is at 0 K, for perfectly ordered crystals, without zero-point energy, spin–orbit coupling, a Hubbard U or long-range dispersion forces.", "caveats": ["Its PAW files were made for PBE, and in tests two programs' LDA formation energies typically differed by 0.01 eV per atom, and by 0.02 in oxides."]}, "structure": {"cell": {"a": 12.567, "b": 7.29, "c": 41.922, "beta": 95.59}, "sites": [["Ca", "2a", 0, 0, 0], ["Ca", "2b", 0, 0.019, 0.5], ["Ca", "4c", 0.0268, 0.3006, 0.356], ["Ca", "4c", 0.0724, 0.7998, 0.9266], ["Ca", "4c", 0.0758, 0.0362, 0.7158], ["Ca", "4c", 0.1089, 0.7527, 0.5659], ["Ca", "4c", 0.1013, 0.2622, 0.5718], ["Ca", "4c", 0.1239, 0.5105, 0.8612], ["Ca", "4c", 0.1283, 0.2865, 0.1383], ["Ca", "4c", 0.12, 0.7969, 0.1448], ["Ca", "4c", 0.1468, 0.5305, 0.4244], ["Ca", "4c", 0.1736, 0.7696, 0.2882], ["Ca", "4c", 0.1849, 0.2811, 0.788], ["Ca", "4c", 0.1948, 0.2573, 0.2928], ["Ca", "4c", 0.2474, 0.2434, 0.0035], ["Ta", "2a", 0, 0.5471, 0], ["Ta", "2b", 0, 0.5131, 0.5], ["Ta", "4c", 0.0367, 0.7747, 0.3557], ["Ta", "4c", 0.0624, 0.268, 0.9309], ["Ta", "4c", 0.0591, 0.5296, 0.2097], ["Ta", "4c", 0.0648, 0.0275, 0.2189], ["Ta", "4c", 0.07, 0.5017, 0.717], ["Ta", "4c", 0.118, 0.0211, 0.8551], ["Ta", "4c", 0.1291, 0.0359, 0.428], ["Ta", "4c", 0.1878, 0.7805, 0.7838], ["Ta", "4c", 0.1885, 0.0134, 0.0703], ["Ta", "4c", 0.1873, 0.5179, 0.0713], ["Ta", "4c", 0.2112, 0.016, 0.6415], ["Ta", "4c", 0.2108, 0.5199, 0.6408], ["Ta", "4c", 0.2488, 0.764, 0.4974], ["O", "4c", 0.0035, 0.7008, 0.312], ["O", "4c", 0.0034, 0.5153, 0.4531], ["O", "4c", 0.0021, 0.0137, 0.4492], ["O", "4c", 0.0167, 0.3092, 0.3036], ["O", "4c", 0.0191, 0.0328, 0.1702], ["O", "4c", 0.0178, 0.2795, 0.2163], ["O", "4c", 0.0354, 0.0624, 0.0622], ["O", "4c", 0.0417, 0.5752, 0.2569], ["O", "4c", 0.0593, 0.4169, 0.0858], ["O", "4c", 0.0576, 0.1934, 0.8849], ["O", "4c", 0.0584, 0.7993, 0.8745], ["O", "4c", 0.058, 0.9815, 0.6494], ["O", "4c", 0.0609, 0.3293, 0.9755], ["O", "4c", 0.059, 0.5156, 0.1642], ["O", "4c", 0.0648, 0.7323, 0.9768], ["O", "4c", 0.0633, 0.5924, 0.6292], ["O", "4c", 0.0664, 0.2433, 0.4062], ["O", "4c", 0.0727, 0.8277, 0.4017], ["O", "4c", 0.0838, 0.9796, 0.7733], ["O", "4c", 0.0947, 0.581, 0.7969], ["O", "4c", 0.0994, 0.0227, 0.2643], ["O", "4c", 0.1017, 0.3086, 0.5085], ["O", "4c", 0.1016, 0.7191, 0.5071], ["O", "4c", 0.1169, 0.7815, 0.2084], ["O", "4c", 0.1391, 0.5246, 0.0254], ["O", "4c", 0.1374, 0.7602, 0.0795], ["O", "4c", 0.1406, 0.5699, 0.3645], ["O", "4c", 0.1514, 0.9207, 0.3414], ["O", "4c", 0.154, 0.4696, 0.9209], ["O", "4c", 0.159, 0.2685, 0.6331], ["O", "4c", 0.1597, 0.3117, 0.7362], ["O", "4c", 0.1604, 0.7169, 0.7379], ["O", "4c", 0.1733, 0.0893, 0.9427], ["O", "4c", 0.1804, 0.5182, 0.6859], ["O", "4c", 0.1844, 0.9723, 0.024], ["O", "4c", 0.1908, 0.2388, 0.8397], ["O", "4c", 0.1881, 0.984, 0.595], ["O", "4c", 0.1984, 0.8553, 0.8288], ["O", "4c", 0.1957, 0.0423, 0.1173], ["O", "4c", 0.2037, 0.0985, 0.2077], ["O", "4c", 0.2058, 0.4608, 0.2248], ["O", "4c", 0.213, 0.2034, 0.4565], ["O", "4c", 0.2095, 0.8179, 0.4528], ["O", "4c", 0.2263, 0.011, 0.5138], ["O", "4c", 0.2329, 0.0356, 0.6887], ["O", "4c", 0.2297, 0.2642, 0.351], ["O", "4c", 0.2342, 0.5335, 0.5956], ["O", "4c", 0.2351, 0.262, 0.0611], ["O", "4c", 0.252, 0.4839, 0.114]], "relaxed_in": "LDA", "starting_structure": "a measured one from the Crystallography Open Database", "before_relaxation": {"space_group": "C2", "cell": {"a": 12.726, "b": 7.38, "c": 42.358, "beta": 95.77}, "sites": [["Ca", "2a", 0, 0, 0], ["Ca", "2b", 0, 0.017, 0.5], ["Ca", "4c", 0.0329, 0.277, 0.3564], ["Ca", "4c", 0.0643, 0.768, 0.9269], ["Ca", "4c", 0.0737, 0.0261, 0.7142], ["Ca", "4c", 0.1011, 0.7537, 0.5693], ["Ca", "4c", 0.1043, 0.267, 0.5716], ["Ca", "4c", 0.1237, 0.515, 0.8587], ["Ca", "4c", 0.1274, 0.2707, 0.1422], ["Ca", "4c", 0.1275, 0.7757, 0.1409], ["Ca", "4c", 0.1521, 0.5176, 0.4274], ["Ca", "4c", 0.1764, 0.7809, 0.2878], ["Ca", "4c", 0.1838, 0.267, 0.7875], ["Ca", "4c", 0.1858, 0.2807, 0.2889], ["Ca", "4c", 0.2469, 0.2422, 0.0023], ["Ta", "2a", 0, 0.5389, 0], ["Ta", "2b", 0, 0.5151, 0.5], ["Ta", "4c", 0.0361, 0.7717, 0.3559], ["Ta", "4c", 0.0606, 0.2609, 0.9306], ["Ta", "4c", 0.0618, 0.5286, 0.2112], ["Ta", "4c", 0.0659, 0.0284, 0.2184], ["Ta", "4c", 0.0715, 0.5022, 0.7159], ["Ta", "4c", 0.1174, 0.017, 0.8559], ["Ta", "4c", 0.1305, 0.0341, 0.4284], ["Ta", "4c", 0.186, 0.776, 0.7839], ["Ta", "4c", 0.1892, 0.0075, 0.0707], ["Ta", "4c", 0.1894, 0.508, 0.0717], ["Ta", "4c", 0.2112, 0.021, 0.642], ["Ta", "4c", 0.2126, 0.523, 0.641], ["Ta", "4c", 0.2482, 0.7679, 0.4982], ["O", "4c", 0.0022, 0.713, 0.3122], ["O", "4c", 0.003, 0.517, 0.4538], ["O", "4c", 0.0062, 0.009, 0.4492], ["O", "4c", 0.0145, 0.316, 0.3046], ["O", "4c", 0.0176, 0.024, 0.1706], ["O", "4c", 0.0185, 0.282, 0.2163], ["O", "4c", 0.0361, 0.057, 0.0629], ["O", "4c", 0.044, 0.562, 0.2583], ["O", "4c", 0.0546, 0.426, 0.0843], ["O", "4c", 0.0563, 0.188, 0.8849], ["O", "4c", 0.0585, 0.8, 0.875], ["O", "4c", 0.0595, 0.983, 0.6489], ["O", "4c", 0.0603, 0.323, 0.9753], ["O", "4c", 0.0627, 0.512, 0.1662], ["O", "4c", 0.0661, 0.723, 0.9772], ["O", "4c", 0.0674, 0.603, 0.628], ["O", "4c", 0.0701, 0.24, 0.4066], ["O", "4c", 0.0728, 0.836, 0.402], ["O", "4c", 0.0803, 0.973, 0.7738], ["O", "4c", 0.0926, 0.579, 0.7965], ["O", "4c", 0.1, 0.034, 0.2633], ["O", "4c", 0.1004, 0.313, 0.5069], ["O", "4c", 0.1031, 0.72, 0.5064], ["O", "4c", 0.1182, 0.781, 0.2124], ["O", "4c", 0.1364, 0.515, 0.0267], ["O", "4c", 0.1399, 0.759, 0.0788], ["O", "4c", 0.1408, 0.573, 0.3629], ["O", "4c", 0.1449, 0.937, 0.3429], ["O", "4c", 0.1563, 0.454, 0.9223], ["O", "4c", 0.1603, 0.274, 0.6346], ["O", "4c", 0.16, 0.322, 0.7363], ["O", "4c", 0.1611, 0.717, 0.7388], ["O", "4c", 0.1745, 0.091, 0.9425], ["O", "4c", 0.1815, 0.52, 0.6857], ["O", "4c", 0.1834, 0.974, 0.0248], ["O", "4c", 0.1865, 0.233, 0.8399], ["O", "4c", 0.1889, 0.991, 0.596], ["O", "4c", 0.1946, 0.851, 0.8291], ["O", "4c", 0.1969, 0.041, 0.1171], ["O", "4c", 0.2046, 0.101, 0.2053], ["O", "4c", 0.208, 0.458, 0.2259], ["O", "4c", 0.2142, 0.209, 0.4563], ["O", "4c", 0.2135, 0.819, 0.4537], ["O", "4c", 0.2274, 0.013, 0.5136], ["O", "4c", 0.2336, 0.042, 0.6888], ["O", "4c", 0.2345, 0.271, 0.3513], ["O", "4c", 0.2348, 0.532, 0.5962], ["O", "4c", 0.2377, 0.262, 0.0633], ["O", "4c", 0.2466, 0.492, 0.1156]]}}, "values": {"volume_Å3_per_atom": 12.41, "density_g_per_cm3": 6.74, "formation_energy_eV_per_atom": -3.381, "band_gap_eV": 3.35, "least_direct_gap_eV": 3.48, "magnetic_order": "none"}, "measured": ["The calculation began from the structure of COD 1526160 (Grey et al., Journal of Solid State Chemistry, 2001)."], "notes_on_the_results": {"notes": ["Relaxed Ca₂Ta₂O₇: space group C2, 154 atoms in the primitive cell, 12.41 Å³ per atom, 6.74 g/cm³", "Neighbours: Ca1, Ca5, Ca6, Ca7 and Ca11 have 8 O at 2.26 to 3.01 Å [more O from 3.33 Å]. Ca2 has 8 O (2 at 2.13, 4 at 2.48 to 2.53 and 2 at 2.85 Å, the nearest two 178° apart) [distorted CaO₈ hexagonal bipyramid]. Ca3 and Ca4 have 7 O at 2.16 to 2.64 Å [more O from 3.21 Å]. Ca8 has 8 O at 2.35 to 3.05 Å [1 more O at 3.42 Å]. Ca9 and Ca12 have 7 O at 2.19 to 2.73 Å [more O from 3.27 Å]. Ca10 has 7 O at 2.31 to 2.78 Å [1 more O at 3.17 Å]. Ca13 has 8 O (2 at 2.18 to 2.19 and 6 at 2.48 to 2.79 Å, the nearest two 173° apart) [distorted CaO₈ hexagonal bipyramid]. Ca14 has 9 O (6 at 2.32 to 2.45 and 3 at 3.23 to 3.28 Å) [2 more O at 3.72 to 3.76 Å]. Ca15 has 8 O at 2.24 to 2.86 Å. Ta1, Ta2, Ta4, Ta5, Ta6, Ta8, Ta10, Ta11, Ta13, Ta14 and Ta15 have 6 O at 1.89 to 2.08 Å [TaO₆ octahedron, angles 80 to 103°]. Ta3 and Ta12 have 6 O at 1.91 to 2.02 Å [TaO₆ octahedron, angles 82 to 99°]. Ta7 and Ta9 have 6 O at 1.90 to 2.10 Å [TaO₆ octahedron, uneven bonds, angles 80 to 113°]. O1, O16, O18, O32 and O33 have 2 Ta at 1.92 to 2.08 Å (129 to 144° apart) and 2 Ca (1 at 2.35 to 2.52 and 1 at 2.69 to 3.01 Å). O2, O3, O4, O11, O14, O15, O17, O21, O31, O35, O36, O37, O39 and O45 have 1 Ta at 1.89 to 1.99 Å and 3 Ca at 2.13 to 2.46 Å. O5, O7, O10, O12, O13, O19, O20, O22, O23, O24, O25, O26, O27, O29, O30, O34, O42, O43, O46 and O47 have 2 Ta at 1.92 to 2.10 Å (133 to 147° apart) and 2 Ca at 2.42 to 2.82 Å. O6, O8, O9, O28, O40 and O49 have 2 Ta at 1.91 to 2.04 Å (131 to 147° apart) and 1 Ca at 2.42 to 2.70 Å. O38 and O41 have 2 Ta at 1.93 to 1.98 Å (136 to 140° apart) and 2 Ca (1 at 2.51 to 2.79 and 1 at 3.05 to 3.23 Å). O44 has 2 Ta at 1.94 and 1.96 Å (139° apart) and 2 Ca at 2.85 and 2.91 Å. O48 has 2 Ta at 1.95 and 2.02 Å (136° apart) and 2 Ca at 2.44 Å. The shortest Ca–Ta distance is 3.30 Å, Ca–Ca 3.53 Å and Ta–Ta 3.59 Å.", "DFT ends in this structure both from the starting structure and from a learned potential's guess.", "Formation energy: −3.381 eV per atom, from fcc Ca (space group Fm-3m), bcc Ta (space group Im-3m) and O₂ molecules.", "Magnetism: no moments survive from a start with parallel spins.", "Band gap (LDA): 3.35 eV, indirect, from the zone-boundary point k = (1, 0, 0) to Γ. The least direct gap is 3.48 eV, at the zone-boundary point k = (0, 0, 0.5). Here k is in the reciprocal axes of the conventional cell."]}, "run_times": {"this_calculation": ["The learned potential PET-MAD, first guess at the structure, which DFT may not use (154 atoms): 81 s on 4 vCPUs (Intel Xeon).", "LDA single point, 3 runs (154 atoms): from 1.8 min (9 k-points, spin-polarised) to 6.0 min (25 k-points) on 16 vCPUs, summing to 9.9 min.", "LDA relaxation, 2 runs (154 atoms): 2.7 min (9 k-points, 9 steps) and 3.7 min (12 k-points, 11 steps) on 16 vCPUs.", "LDA single point with band energies, 2 runs (154 atoms, 12 k-points): 3.6 min (bands at 24 k-points) and 6.5 min (bands at 20 k-points) on 16 vCPUs (AMD EPYC).", "Together these used 7.2 vCPU-hours."]}}